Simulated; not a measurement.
{"series": "Single impacts of Ar at 50 eV on bare monoclinic HfO₂(-111), after adding 10.7 HF per nm², along the normal", "what_changes": "the aim", "about": "These values are gathered from the members' own records, and the series may have further members that aren't given here. A pair of members is compared in the methods that have both. The methods disagree on it if two put it in opposite orders, each by more than any stated margin, and it's otherwise too close to tell if one is within that margin. Signs are counted likewise. A percentage is null where the mean size is within the margin. Agreement between methods doesn't show that they're right.", "quantities": [{"quantity": "the share of its energy that the projectile takes away, in %", "methods_and_checks": ["Each value is from one trajectory of a neutral atom into a slab at rest, by Born–Oppenheimer dynamics in VASP in the functional that is named. It hasn't been checked against measurements. The periodic cells are small, which can change what leaves and the damage. Such cells were tested against much larger ones with Ar, on a learned potential. Where either cell lost an atom off its top, both lost as many in about 70%. The counts of broken bonds differed by 28% of their mean. Bonds are judged by distance."], "members": [{"member": "a point 0.1 Å from the highest Hf atom", "note": "In r²SCAN: The Ar is reflected, and keeps 13.34 eV (26.7% of its energy). Knocked off the top: H₂O (from the loose H₃O). Knocked clear, but too slow to get away: HF. Once relaxed, atoms of the slab that have moved by over 1 Å: 5 F and 3 H (the deepest began 3.3 Å beneath the host's top), of which 1 took a like atom's place (1 with no change of bonds, as when a group turns). The furthest move is 8.77 Å. Bonds between its remaining atoms that are broken: 4 Hf–F and 1 O–H. New ones: 2 Hf–F, 1 Hf–O and 1 F–H (0.99 to 2.44 Å). Still in the cell, but no longer within a bond's length of the slab: HF. Its own record lists a doubt.", "r²SCAN": 26.7}, {"member": "point 1 of an evenly scattered sequence", "note": "In r²SCAN: The Ar is reflected, and keeps 6.61 eV (13.2% of its energy). Knocked off the top: HF. Once relaxed, atoms of the slab that have moved by over 1 Å: 1 O, 1 F and 2 H (the deepest began 1.7 Å beneath the host's top). The furthest move is 2.50 Å. Bonds between its remaining atoms that are broken: 1 O–H. New ones: 1 O–H (0.99 Å). Its own record lists a doubt.", "r²SCAN": 13.2}]}, {"quantity": "the projectile's greatest depth beneath the host's highest atom, in Å", "methods_and_checks": ["Each value is from one trajectory of a neutral atom into a slab at rest, by Born–Oppenheimer dynamics in VASP in the functional that is named. It hasn't been checked against measurements."], "members": [{"member": "a point 0.1 Å from the highest Hf atom", "note": "Its own record lists a doubt.", "r²SCAN": -1.42}, {"member": "point 1 of an evenly scattered sequence", "note": "Its own record lists a doubt.", "r²SCAN": 2.49}]}, {"quantity": "the greatest kinetic energy of any of the slab's atoms, in eV", "methods_and_checks": ["Each value is from one trajectory of a neutral atom into a slab at rest, by Born–Oppenheimer dynamics in VASP in the functional that is named. It hasn't been checked against measurements."], "members": [{"member": "a point 0.1 Å from the highest Hf atom", "note": "Its own record lists a doubt.", "r²SCAN": 13.92}, {"member": "point 1 of an evenly scattered sequence", "note": "Its own record lists a doubt.", "r²SCAN": 9.24}]}, {"quantity": "the potential energy at the step with the greatest force on the projectile, in eV", "methods_and_checks": ["Single points in VASP on structures from one r²SCAN trajectory for each member, counted from the slab at rest and the projectile far away. All the methods share those structures, and what an impact leaves is partly chance, so their agreement doesn't make a jump between members a trend. No such energy has been checked against a measurement."], "members": [{"member": "a point 0.1 Å from the highest Hf atom", "note": "Its own record lists a doubt.", "r²SCAN": 26.42, "r²SCAN+rVV10": 26.28, "PBEsol": 25.48, "RPBE": 27.01}, {"member": "point 1 of an evenly scattered sequence", "note": "Its own record lists a doubt.", "r²SCAN": 15.61, "r²SCAN+rVV10": 15.38, "PBEsol": 14.61, "RPBE": 16.59, "HSE06": 15.59}], "agreement": {"margin": 0.2, "all methods": {"on_each_member's_sign": {"agree": 2, "disagree": 0}, "on_each_pair's_order": {"agree": 1, "disagree": 0}}, "r²SCAN+rVV10 against r²SCAN": {"on_each_member's_sign": {"agree": 2, "disagree": 0}, "on_each_pair's_order": {"agree": 1, "disagree": 0}, "mean_difference": -0.185, "mean_absolute_difference_as_percent_of_the_mean_size": 0.9, "mean_absolute_difference_in_changes_between_members_as_percent_of_their_mean_size": 0.8}, "PBEsol against r²SCAN": {"on_each_member's_sign": {"agree": 2, "disagree": 0}, "on_each_pair's_order": {"agree": 1, "disagree": 0}, "mean_difference": -0.97, "mean_absolute_difference_as_percent_of_the_mean_size": 4.6, "mean_absolute_difference_in_changes_between_members_as_percent_of_their_mean_size": 0.6}, "RPBE against r²SCAN": {"on_each_member's_sign": {"agree": 2, "disagree": 0}, "on_each_pair's_order": {"agree": 1, "disagree": 0}, "mean_difference": 0.785, "mean_absolute_difference_as_percent_of_the_mean_size": 3.7, "mean_absolute_difference_in_changes_between_members_as_percent_of_their_mean_size": 3.6}}}]}